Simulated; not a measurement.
{"formula": "CuSO4", "space_group": "Pnma", "property": "the electronic and static permittivities, Born charges and optical vibrations at Γ", "method": {"name": "the dielectric response, starting from the crystal as relaxed in BLYP", "program": "our DFT code", "run_in": "BLYP", "as_run": ["Our DFT code calculated the response to a field and the vibrations at Γ by perturbation theory in BLYP, for the relaxed crystal, in its magnetic order."], "by_quantity": ["birefringence: BLYP, of the electrons alone, at long wavelengths; in size", "refractive index: BLYP, of the electrons alone, at long wavelengths"], "in_general": "Perturbation theory gives the electronic permittivity and, except in most magnets, the Born charges. Where it can't take the ground state's functional, another stands in. Harmonic vibrations give the ions' part. Against measurements, r²SCAN's electronic permittivity was typically 5% off (HSE06's 2%), at worst 31% high or 66% low, and the top frequency 3%. Across 120 crystals, r²SCAN's static permittivity was typically 4% off below 20, and 21% above. Our DFT code gives the electrons' response and force constants. A repeat uses VASP. Our own scripts take slopes where runs give only forces or Berry phases, impose symmetry and sum rules, find the modes, and apply Gonze and Lee's formulas.", "caveats": ["In our tests r²SCAN's ε∞ was 7% above measurement in GaAs, but 29% in Cu₂O, whose band edge has d states."]}, "notes": ["Our DFT code calculated the response to a field and the vibrations at Γ by perturbation theory in BLYP, for the relaxed crystal, in its magnetic order."], "caution": "Some of these results are doubtful; see the notes after them.", "values": {"electronic_permittivity": 7.02, "static_permittivity": 12.1, "refractive_index": 2.65, "birefringence": 0.546, "lowest_optical_vibration_at_Γ_in_cm⁻¹": 48, "highest_vibration_at_Γ_without_the_longitudinal_shift_in_cm⁻¹": 1149, "highest_vibration_at_Γ_with_the_longitudinal_shift_in_cm⁻¹": 1184}, "structure": {"cell": {"a": 8.482, "b": 6.987, "c": 5.189}, "sites": [["Cu", "4a", 0, 0, 0], ["S", "4c", 0.1874, 0.25, 0.4145], ["O", "4c", 0.1166, 0.25, 0.6708], ["O", "4c", 0.3723, 0.25, 0.4325], ["O", "8d", 0.1503, 0.0713, 0.2665]], "relaxed_in": "BLYP", "starting_structure": "a measured one from the Crystallography Open Database"}, "notes_on_the_results": {"notes": ["Electronic permittivity ε∞, with the ions held: 7.28 along a, 8.32 along b and 5.47 along c, with a mean of 7.02. Well below the gap and above the vibrations, the mean gives a refractive index of 2.650, and the birefringence is 0.546. In BLYP, whose gaps are usually too narrow, the least direct gap is only 0.62 eV, so the index and the figures that follow from it may be too large. In our tests r²SCAN's ε∞ was 7% above measurement in GaAs, but 29% in Cu₂O, whose band edge has d states.", "Born charges in e, as means over directions: Cu +2.26 (principal values +1.65, +2.24 and +2.89), S +4.15 (principal values +3.49, +3.73 and +5.24), O1 −1.44 (principal values −2.30, −1.07 and −0.97), O2 −1.75 (principal values −3.19, −1.39 and −0.66), O3 −1.61 (principal values −3.29, −0.86 and −0.68).", "Static permittivity, with the ions free and the cell held: 11.5 along a, 14.1 along b and 10.7 along c, with a mean of 12.1. Of the 5.09 that the ions add to the mean, 0.83 comes from the vibration at 99 cm⁻¹ (kinetic energy 71% O and 25% Cu), 0.76 from that at 54 cm⁻¹ (80% Cu and 17% O) and 0.65 from that at 197 cm⁻¹ (56% Cu and 35% O). The polar vibrations' mean frequency, weighted by what each adds and taken over inverse squares, is 108 cm⁻¹.", "Optical vibrations at Γ, without the longitudinal shift, run from 48 to 1149 cm⁻¹, and number 69. The lowest one's kinetic energy is 88% Cu and 11% O, and the highest one's 57% O and 43% S. With the field that a long polar wave brings, the highest frequency in any direction is 1184 cm⁻¹."], "on_the_method": {"caveats": ["In BLYP, whose gaps are usually too narrow, the least direct gap is only 0.62 eV, so the index and the figures that follow from it may be too large."]}}, "run_times": {"this_calculation": ["Our DFT code, BLYP DFPT Γ-point phonons, permittivity and Born charges with their ground state (24 atoms, 120 k-points, 480-point k-mesh for the field's response in a reduced basis, spin-polarised): 34 min on 16 vCPUs (AMD EPYC)."]}}